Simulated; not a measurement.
{"formula": "Cd3ZnO4", "space_group": "P-43m", "property": "piezoelectric response", "method": {"name": "r²SCAN, from the Berry phases and stresses of strained cells, the Born charges and the vibrations at Γ, at 0 K", "program": "dft", "known_error": "In our tests of r²SCAN on three crystals like wurtzite, d₃₃ was 2 to 20% from the measured one, and a soft crystal's coefficients, or those whose electrons' and atoms' parts largely cancel, can be much further off."}, "notes": ["The coefficients are the independent ones of one domain, in Voigt's notation, with x along a and y in the plane of a and b. e is for a held strain, and d for a free crystal. Both change sign in the inverted crystal.", "The remaining notes are on the crystal's structure and ground state.", "The gap of an oxide of Zn, Cd, In or tetravalent Sn in r²SCAN is often half the real one."], "caution": "Some of these results are doubtful; see the notes after them.", "values": {"largest_longitudinal_e_C_per_m2": null, "largest_longitudinal_d_pC_per_N": null, "largest_shear_d_pC_per_N": null, "size_of_hydrostatic_d_pC_per_N": null, "largest_longitudinal_g_mV_m_per_N": null, "largest_thickness_coupling_k2_percent": null, "largest_shear_thickness_coupling_k2_percent": null, "largest_clamped_film_e31f_C_per_m2": null, "largest_harvesting_figure_GPa": null, "e_C_per_m2": null, "d_pC_per_N": null}, "structure": {"cell": {"a": 4.935}, "sites": [["Cd", "3c", 0, 0.5, 0.5], ["Zn", "1a", 0, 0, 0], ["O", "4e", 0.2317, 0.2317, 0.2317]], "relaxed_in": "r²SCAN", "starting_structure": "a calculated one from the Alexandria database"}, "ground_state": {"method": "r²SCAN", "program": "dft", "energy_above_hull_meV_per_atom": 85, "magnetic_order": "none"}, "notes_on_the_results": {"notes": ["The numbers that follow are only as calculated, and are too unsure to count as results. In r²SCAN the least direct gap is only 0.20 eV, under our limit of 0.3 eV, below which the response to a field may not be converged.", "Piezoelectric stress coefficient: e₁₄ = 0.94 C/m². Strain coefficient, for a free crystal, as calculated but too unsure to count: d₁₄ = 27.6 pC/N.", "Elastic constants, with the atoms free and no field: C₁₁ = 130, C₁₂ = 112 and C₄₄ = 33.9 GPa.", "The longitudinal e is largest in size along [111], at +1.08 C/m². Of that, −0.81 comes from the electrons with the atoms held, and +1.89 from the atoms' shifts, to which the vibration at 348 cm⁻¹ (86% O, by kinetic energy) gives +1.73.", "A plate's most nearly longitudinal thickness vibration has a coupling k² of up to 5.7%, with the plate's normal along [111]. Along it, the static permittivity with the cell held is 13.4, and the stiffness against stretching is 163 GPa. A shear thickness vibration's k² is up to 17.9%, with the normal along [110]. Its motion is along (x, y, z) = (0.00, 0.00, 1.00), with an e of 0.94 C/m² in size and a stiffness at zero field of 33.9 GPa. The static permittivity along that normal is 13.4.", "In a film that its substrate holds in the plane, the transverse coefficient e₃₁,f, which is the charge on its faces for a stretch in the plane, is up to 1.18 C/m² in size, with the film's normal along (x, y, z) = (0.59, 0.59, 0.55). With that normal, e₃₁,f is −1.18 C/m² for a stretch along (x, y, z) = (0.71, −0.71, 0.00), against −1.15 for one across that. Of the −1.18, +0.88 comes from the electrons with the atoms held, and −2.06 from the atoms' shifts, to which the vibration at 348 cm⁻¹ (86% O, by kinetic energy) gives −1.89. The harvesting figure e₃₁,f²/ε is up to 11.0 GPa, with the normal along (x, y, z) = (0.59, 0.59, 0.56), where the film's relative permittivity is 14.2.", "In size, the largest longitudinal d is 15.9 pC/N, along [111]. The largest voltage coefficient g of a plate with electrodes on its faces, which is d over the free crystal's permittivity, both along its normal, is 110 mV m/N, along [111]. The largest shear coefficient of any cut is 27.6 pC/N in size, with the field along [001], and the shear in the plane normal to the field. The crystal isn't polar, so an equal pressure on all sides gives no polarisation.", "A run warned that its k-mesh is coarse for the Berry phase, since the states at two neighbouring points overlap by only 0.80. So e and the figures that follow from it may be off, by an amount that we haven't tested.", "The remaining notes are on the crystal's structure and ground state.", "Another structure of this formula, one from Alexandria in space group Pmn2_1, lies 22 meV per atom below the crystal."]}, "run_times": {"this_property": ["r²SCAN DFPT Γ-point phonons, permittivity and Born charges with their ground state (8 atoms, 500 k-points, 18×18×18 k-mesh for the density and further k-points of its own for the field's response): 44 s on 16 vCPUs (AMD EPYC).", "r²SCAN single point with Berry-phase polarisation, 3 runs (8 atoms, 9×9×9 k-mesh): 10 to 23 s each on 4 vCPUs (AMD EPYC), summing to 55 s.", "Together these used 15 vCPU-minutes."]}}